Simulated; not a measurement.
{"formula": "K2MoAs2O9", "space_group": "P2_1/c", "property": "spin–orbit splittings at the band edges", "method": {"name": "r²SCAN with spin–orbit coupling", "program": "dft", "known_error": "In our tests on 11 semiconductors with no atom heavier than tellurium, r²SCAN's split-off energies were typically 5% under the measured ones (in Carrier and Wei, arXiv:cond-mat/0403409), while its gaps are usually too narrow, and its spin splittings have had only one test against measurement (Sakano et al., arXiv:1205.3005)."}, "notes": ["The bands, and so the gap, were made self-consistent with spin–orbit coupling, with no atom moved.", "The crystal has an inversion, which with time reversal keeps every level twofold, so no band's spins are split.", "Coordinates of k are in the reciprocal axes of the conventional cell.", "The remaining notes are on the crystal's structure and ground state.", "In a wide-gap oxide of Ti, V, Nb, Ta, Mo or W, the gap in r²SCAN is typically 0 to 15% below the measured edge of absorption, by our tests."], "structure": {"cell": {"a": 7.458, "b": 13.931, "c": 9.537, "beta": 115.95}, "sites": [["K", "4e", 0.0356, 0.0902, 0.355], ["K", "4e", 0.3367, 0.5468, 0.6262], ["Mo", "4e", 0.4287, 0.216, 0.1724], ["As", "4e", 0.1342, 0.1594, 0.8087], ["As", "4e", 0.2809, 0.6659, 0.9649], ["O", "4e", 0.0692, 0.0557, 0.8542], ["O", "4e", 0.0718, 0.727, 0.8228], ["O", "4e", 0.2075, 0.2378, 0.9627], ["O", "4e", 0.2131, 0.5635, 0.0096], ["O", "4e", 0.295, 0.1569, 0.7295], ["O", "4e", 0.3053, 0.1404, 0.2422], ["O", "4e", 0.3504, 0.7457, 0.1165], ["O", "4e", 0.4476, 0.636, 0.3908], ["O", "4e", 0.4424, 0.6614, 0.8863]], "relaxed_in": "r²SCAN", "starting_structure": "a measured one from the Crystallography Open Database"}, "values": {"r²SCAN_gap_without_the_coupling_eV": 3.1, "r²SCAN_gap_with_the_coupling_eV": 3.1, "valence_top_at": "Γ", "conduction_bottom_at": "zone-boundary point k = (0.5, 0, 0)", "valence_spin_splitting_meV": 0, "valence_spin_splitting_coefficient_α_eV_Å": 0, "conduction_spin_splitting_meV": 0, "conduction_spin_splitting_coefficient_α_eV_Å": 0}, "ground_state": {"method": "r²SCAN", "program": "dft", "energy_above_hull_meV_per_atom": 0, "magnetic_order": "none"}, "notes_on_the_results": {"notes": ["Without the coupling, neither edge is a threefold level that lies clear of the other bands, so no split-off energy is given."]}, "run_times": {"this_property": ["r²SCAN+SOC single point with band energies (56 atoms, 12 k-points, with a search for the band edges over many further k-points): 60 s on 16 vCPUs (Intel Xeon)."]}}